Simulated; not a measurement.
{"formula": "Ni4Rh3", "space_group": "I4/mmm", "property": "relaxed structure and formation energy", "method": {"name": "r²SCAN", "program": "dft", "known_error": "On magnetic metals in our tests, it missed measured formation enthalpies by 0.08 eV per atom and volumes by 2% on average. Its competing phases and elements may have used any of our builds. Put on one zero, their energies agreed within 0.13 meV per atom in nine of ten, but about one magnetic run in fifty ended in another state."}, "notes": ["A learned potential took the relaxation's first steps, and DFT finished it. No distortion of lower symmetry was looked for, except any that an order of spins or orbitals brings, so the crystal may be unstable against one.", "The hull is built from a list of measured and predicted phases of these elements, in the same method. Most of those were relaxed by a learned potential and then loosely by DFT, which in a few left the potential's cell as it was.", "In our tests the cohesive energies of 22 transition metals missed by 0.4 eV per atom on average, and a compound carries its elements' errors in proportion.", "The states at the Fermi level are averaged over about 0.1 eV.", "A label such as Ni1 counts that element's sites, in the structure's order.", "The formation energy is relative to ferromagnetic fcc Ni and fcc Rh.", "The calculation leaves out spin–orbit coupling, which is strong on Rh, and can change or remove the moments, and with them the order and any gap.", "r²SCAN can give a metal moments that are too large, or that the real one lacks, and can choose the wrong order."], "structure": {"cell": {"a": 2.612, "c": 24.959}, "sites": [["Ni", "4e", 0, 0, 0.138], ["Ni", "4e", 0, 0, 0.428], ["Rh", "2a", 0, 0, 0], ["Rh", "4e", 0, 0, 0.29]], "relaxed_in": "r²SCAN", "before_relaxation": {"source": "a calculated one from the Alexandria database", "space_group": "I4/mmm", "cell": {"a": 2.648, "c": 24.974}, "sites": [["Ni", "4e", 0, 0, 0.1384], ["Ni", "4e", 0, 0, 0.4277], ["Rh", "2a", 0, 0, 0], ["Rh", "4e", 0, 0, 0.2888]]}}, "values": {"formation_energy_eV_per_atom": 0.037, "energy_above_hull_meV_per_atom": 39, "cohesive_energy_eV_per_atom": 4.95, "band_gap_eV": 0.0, "states_at_fermi_level_per_eV_per_atom": 0.99, "unenhanced_sommerfeld_coefficient_mJ_per_K2_per_mol_of_atoms": 2.34, "density_g_per_cm3": 10.6, "volume_Å3_per_atom": 12.17, "magnetic_order": "ferromagnetic", "kind_of_order_is_decided_in_this_method": true, "net_moment_μB_per_formula_unit": 5.99, "dimensions_of_bonding": 3, "is_polar": false, "nearest_neighbours_Å": {"Ni–Ni": 2.48, "Ni–Rh": 2.58}, "neighbours": {"Ni1": "8 Ni (4 at 2.48 and 4 at 2.61 Å) and 4 Rh at 2.58 Å [cuboctahedron]", "Ni2": "8 Ni (4 at 2.48 and 4 at 2.61 Å) and 4 Rh at 2.58 Å [cuboctahedron]", "Rh1": "8 Ni at 2.58 Å and 4 Rh at 2.61 Å [cuboctahedron]", "Rh2": "4 Ni at 2.58 Å and 8 Rh (4 at 2.61 and 4 at 2.72 Å) [cuboctahedron]"}, "lowest_mixture_of_other_formulas": [{"formula": "Ni4Rh", "space_group": "I4/m", "share_of_atoms": 0.714, "formation_energy_eV_per_atom": -0.002, "structure_is_from": "Alexandria"}, {"formula": "Rh", "share_of_atoms": 0.286}], "energy_above_that_mixture_meV_per_atom": 39}, "notes_on_the_results": {"notes": ["Another structure of this formula, one from Alexandria in space group C2/m, lies 21 meV per atom below the crystal. That structure has a formation energy of 0.016 eV per atom and 12.2 Å³ per atom, and is listed with 7 atoms in its primitive cell. On its own mesh of k-points, that structure's gap is zero in r²SCAN."]}, "run_times": {"relaxation_and_ground_state": ["The learned potential PET-OMat, first guess at the structure, which DFT may not use (7 atoms): 9 s on 4 vCPUs (Intel Xeon).", "r²SCAN single point, 22 runs: from 7 s (7 atoms, 121 k-points, spin-polarised) to 31 s (7 atoms, 484 k-points, spin-polarised, light settings) on 4 vCPUs, summing to 5.9 min.", "r²SCAN single point, 20 runs (spin-polarised): from 6 s (14 atoms, 256 k-points, light settings) to 50 s (28 atoms, 128 k-points, light settings) on 16 vCPUs, summing to 5.5 min.", "r²SCAN relaxation, 4 runs (spin-polarised, 6 steps): from 13 s (7 atoms, 400 k-points) to 20 s (14 atoms, 240 k-points) on 16 vCPUs, summing to 64 s.", "r²SCAN single point with band energies (7 atoms, 1,024 k-points, bands at 245 k-points, spin-polarised): 14 s on 16 vCPUs (Intel Xeon).", "Together these used 2.2 vCPU-hours."]}}